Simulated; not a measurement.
{"formula": "Ba2Sn3O8", "space_group": "C2/m", "property": "point defect", "of": {"defect": "Fe on Sn's site", "site": ["Sn", "2a", 0, 0, 0]}, "method": {"name": "r²SCAN supercell at one k-point, searched from several starting structures in PBEsol, corrected for its size, and set against HSE06's band edges", "program": "VASP 6.6.1, with our DFT code for the band edges and the permittivity, and pydefect 0.10.1 for the correction", "known_error": "Twenty-nine levels of Ti to Cu, nearly all in tetrahedral semiconductors, were 0.2 eV from measured ones on average, but both in gaps of over 3.5 eV were 0.8 too high; formation energies were 0.5 eV off for Schottky and Frenkel pairs, nearly all in halides, and a like calculation of neutral oxygen vacancies was 0.8 eV off."}, "notes": ["Only the nearest neighbours are listed, so longer bonds may be left out.", "The remaining notes are on the crystal's structure and ground state.", "The gap in r²SCAN is typically 20 to 30% too narrow, by our tests."], "caution": "Some of these results are doubtful; see the notes after them.", "values": {"stable_charges": null, "transition_levels": null, "formation_energy_with_fermi_level_at_valence_band_top_eV": null, "formation_energy_with_fermi_level_in_mid_gap_eV": null}, "structure": {"cell": {"a": 12.628, "b": 6.49, "c": 5.475, "beta": 110.01}, "sites": [["Ba", "4i", 0.2822, 0, 0.832], ["Sn", "2a", 0, 0, 0], ["Sn", "4h", 0, 0.2594, 0.5], ["O", "4i", 0.0914, 0, 0.4031], ["O", "4i", 0.3966, 0, 0.5215], ["O", "8j", 0.0929, 0.2169, 0.8853]], "relaxed_in": "r²SCAN", "starting_structure": "a calculated one, made by putting other elements into a structure from the Materials Project or the Crystallography Open Database and relaxing it with the learned potential PET-OMat"}, "ground_state": {"method": "r²SCAN", "program": "our DFT code", "energy_above_hull_meV_per_atom": 46, "magnetic_order": "none"}, "notes_on_the_results": {"notes": ["Charges from +2 to −4 were calculated, in a supercell of 65 atoms whose images lie 10.2 Å apart. There, at one mean-value k-point, away from Γ, VASP relaxed 35 defect structures with PBEsol, and then, with r²SCAN, the best at each charge that the defect held. A relaxation stops, often at its first step in the second functional, once it is predicted to gain under 4 meV more in the first or 8 meV in the second, and that gain is counted. One that runs out of steps may have up to 50 meV left. The size correction (after Kumagai and Oba) uses a static permittivity of 9.3 to 10.4 by axis. Of two sites it is on the one that is lowest at a charge of −2, by 0.48 eV in PBEsol. Its other charges were started only there, and on another site its levels may differ.", "The band edges are HSE06's, by our DFT code, 3.9 eV apart. Aligned by the mean electrostatic potential, HSE06's valence-band top lies 0.79 eV below r²SCAN's, and its conduction-band bottom 0.24 eV above r²SCAN's, whose gap is 2.83 eV with the supercell's settings. These values leave out spin–orbit coupling, which hardly changes the ground state's gap. Unless it is said below, a deep level stays put while those edges move, so its depth changes by that edge's shift.", "The defect's levels aren't settled, since at a charge of −2 a run didn't finish or didn't settle.", "The study goes on without counting those runs of the defect, so none of the numbers below is settled. As the Fermi level rises through the gap, the defect's charge goes from +1 to 0, then −1. (+1/0) lies 1.59 eV above the valence-band top and 2.27 eV below the conduction-band bottom. (0/−1) lies 2.54 eV above the valence-band top and 1.33 eV below the conduction-band bottom.", "At a charge of −1, with five unpaired electrons and 86% of the atoms' spin on one Fe, it has 6 O at 2.02 to 2.11 Å, where Sn had 6 O at 2.06 to 2.11 Å. At a charge of 0, with four unpaired electrons and 89% of the atoms' spin on one Fe, it has 6 O at 1.87 to 2.16 Å, where Sn had 6 O at 2.06 to 2.11 Å. At a charge of +1, with three unpaired electrons and 88% of the atoms' spin on one Fe, it has 6 O at 1.85 to 1.94 Å, where Sn had 6 O at 2.06 to 2.11 Å.", "Formation energy, not settled: 0.98 eV with the Fermi level in mid-gap (−0.61 eV at the valence-band top and −0.34 eV at the conduction-band bottom), under the conditions of growth that favour the defect most, with chemical potentials, counted from the elements at 0 K, of −2.63 eV for Fe and −3.41 eV for Sn, in equilibrium with O₂ gas at 1000 K and 1 bar, solid SnO₂ from the Materials Project, solid BaSnO₃ from the Materials Project and solid BaFe₂O₄ from the Materials Project. Where the energy is below zero, the defect would form until it had moved the Fermi level. These energies put the crystal 46 meV per atom above its competing phases of other formulas, so it is taken as level with them, which narrows the chemical potentials' range or fixes them.", "At a charge of +1 the defect can capture an electron from the conduction-band bottom, which frees 2.27 eV. Its luminescence isn't settled, since its levels aren't, so these numbers are only for information. The atoms then move, by 2.9 amu^½ Å in mass-weighted distance, and give 1.12 eV to phonons, so the emission peaks at 1.15 eV. Of that relaxation, 0.34 eV is the correction for the cell's size, mostly for the ions' polarisation beyond it. The motion and its forces are only those within the cell. By the forces that set off that motion, the phonons' mean energy is 66 meV, and so the Huang–Rhys factor is 17. That makes the band 0.64 eV wide at half its height in the cold, and 0.69 eV at 300 K. The two states' parabolas cross 0.30 eV up, which is the classical barrier to capture without light. Any error in HSE06's gap passes into these energies.", "At a charge of −2 at least one starting structure didn't settle, or rearranged the whole cell, and is left out. Where Fe has a partly filled d or f shell, its levels are less sure, since r²SCAN misplaces such a shell. The spin isn't settled, since with two unpaired electrons the charge of 0 lies only about 0.08 eV higher than with four. At a charge of +2 a state with two unpaired electrons lay lowest in PBEsol, but had some of its charge in a band. So the one that was kept, with no unpaired electrons, may be an excited state, and that charge more stable than it seems."]}, "run_times": {"this_property": ["Our DFT code, r²SCAN single point (13 atoms, 48 k-points): 6 s on 4 vCPUs (AMD EPYC 9R45).", "Our DFT code, HSE06 single point with band energies (13 atoms, 48 k-points, bands at 3 k-points): 82 s on 16 vCPUs (AMD EPYC).", "Our DFT code, r²SCAN single point with band energies (13 atoms, 100 k-points, bands at 4 k-points): 16 s on 4 vCPUs (AMD EPYC).", "Our DFT code, r²SCAN DFPT Γ-point phonons, permittivity and Born charges with their ground state (13 atoms, 48 k-points, further k-points of its own for the field's response): 29 s on 16 vCPUs (AMD EPYC).", "pydefect, finite-size charge corrections, 40 runs: 1 to 3 s each on 4 vCPUs, summing to 82 s.", "Its runs, timed or not, include those on the perfect crystal, and any on an element, but not those behind its hull of competing phases."]}}